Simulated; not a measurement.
{"formula": "MgZn7O8", "space_group": "Cm", "property": "point defect", "of": {"defect": "Al on Mg's site"}, "method": {"name": "HSE06 supercell at one k-point, with the atoms held where r²SCAN left them after a search in PBEsol, and corrected for its size", "program": "VASP 6.6.1, with our DFT code for the band gap and the permittivities, and pydefect 0.10.1 for the correction", "known_error": "Twenty donors' levels were 0.13 eV from measured ones on average, but the eight deeper than 0.1 eV were 0.3 off and the worst 1.2."}, "notes": ["Charges from +1 to −1 were calculated, in a supercell of 64 atoms whose images lie 10.0 Å apart. There, at one mean-value k-point, away from Γ, VASP relaxed eight defect structures with PBEsol, and then, with r²SCAN, the best at each charge that the defect held. A relaxation stops, often at its first step in the second functional, once it is predicted to gain under 4 meV more in the first or 8 meV in the second, and that gain is counted. One that runs out of steps may have up to 50 meV left. The size correction (after Kumagai and Oba) uses a static permittivity of 8.2 to 9.1 by axis.", "A DX centre isn't ruled out, since the search has missed that deep state of charge −1 in other such donors. Only the nearest neighbours are listed, so longer bonds may be left out.", "The remaining notes are on the crystal's structure and ground state.", "The gap of an oxide of Zn, Cd, In or tetravalent Sn in r²SCAN is often half the real one."], "caution": "Some of these results are doubtful; see the notes after them.", "structure": {"cell": {"a": 10.398, "b": 6.478, "c": 7.649, "beta": 132.82}, "sites": [["Mg", "2a", 0, 0, 0], ["Zn", "2a", 0.0854, 0, 0.6678], ["Zn", "2a", 0.5023, 0, 0.0019], ["Zn", "2a", 0.5832, 0, 0.6656], ["Zn", "4b", 0.2499, 0.2514, 0.4994], ["Zn", "4b", 0.3349, 0.2482, 0.167], ["O", "2a", 0.1894, 0, 0.9999], ["O", "2a", 0.2754, 0, 0.6672], ["O", "2a", 0.6926, 0, 0.0006], ["O", "2a", 0.775, 0, 0.6682], ["O", "4b", 0.0245, 0.2493, 0.166], ["O", "4b", 0.441, 0.2505, 0.5001]], "relaxed_in": "r²SCAN", "starting_structure": "an ordered model of a disordered alloy, made by putting other elements into a structure from the Materials Project or the Crystallography Open Database and relaxing it with the learned potential PET-OMat"}, "values": {"host_band_gap_eV": 2.82, "stable_charges": [1, 0], "transition_levels": [{"charges": "+1/0", "above_valence_band_eV": 2.77, "below_conduction_band_eV": 0.04, "kind": "shallow donor"}]}, "ground_state": {"method": "r²SCAN", "program": "our DFT code", "energy_above_hull_meV_per_atom": 12, "magnetic_order": "none"}, "notes_on_the_results": {"notes": ["VASP then ran HSE06 on two of the defect's structures and on the perfect cell, with the atoms held. Those are the states that were stable in r²SCAN or might become so, and the hybrid hasn't tested any other charge. The valence-band top is the perfect cell's highest level, moved by r²SCAN's step from its k-point to the true top, and the gap of 2.8 eV is HSE06's by our DFT code.", "As the Fermi level rises through the gap, the defect's charge goes from +1 to 0. (+1/0) is shallow: no deeper state of its electron was found, and a hydrogen-like model with a calculated band mass of 0.23 free-electron masses binds it by roughly 0.044 eV. No negative state was found to be stable in the gap.", "Counting from the valence-band top, the study from r²SCAN's energies, in the same gap, has (+1/0) shallow, about 0.044 eV from the conduction-band bottom by a hydrogen-like model.", "At a charge of +1, it has 4 O at 1.79 Å, where Mg had 4 O at 1.96 Å.", "In HSE06 some of the charge is in a band at a charge of 0, so that state is left out.", "These further numbers aren't settled. A state at a charge of 0 isn't counted, since some of the charge is in a band. If it is counted, then by HSE06's own states, at +1 and 0, (+1/0) lies 0.47 eV inside the conduction band. The energy of so spread an electron depends on the cell. At its one k-point, the perfect crystal's lowest empty level lies 0.96 eV above the conduction-band bottom, and the electron gains up to 0.17 eV by exchange with itself.", "A shallow level's depth isn't the hybrid's own, since the model takes its mass and permittivity from the study in r²SCAN. HSE06 often makes so wide a gap too narrow, by a few tenths of an eV or, in the widest, by over 2 eV, so levels may lie further from one edge or both than is given, and one just inside the true gap may be missed."]}, "run_times": {"this_property": ["Our DFT code, r²SCAN single point (16 atoms, 45 k-points): 9 s on 4 vCPUs (AMD EPYC 9R45).", "Our DFT code, HSE06 single point (16 atoms, 45 k-points): 49 s on 16 vCPUs (Intel Xeon 6975P-C).", "Our DFT code, r²SCAN single point with band energies (16 atoms, 100 k-points, bands at 4 k-points): 26 s on 4 vCPUs (Intel Xeon 6975P-C).", "Our DFT code, r²SCAN DFPT Γ-point phonons, permittivity and Born charges with their ground state (16 atoms, 96 k-points, 336-point k-mesh for the density and further k-points of its own for the field's response): 19 min on 4 vCPUs (Intel Xeon Platinum 8488C).", "pydefect, finite-size charge corrections, 8 runs: 2 to 3 s each on 4 vCPUs, summing to 19 s.", "Its runs, timed or not, include those on the perfect crystal, and the semilocal search for the defect's structures."]}}